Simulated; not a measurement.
{"material": "amorphous SiO₂/largely crystalline HfO₂ with an oxide layer of 75% Pa and 25% Ga", "family": "dipole layers between amorphous silica and largely crystalline hafnia", "design": {"dopant": "Pa", "codopant": "Ga", "share": 25}, "added_cations_1e14_per_cm2": {"Ga": 1.81, "Pa": 5.44}, "method": "Learned potentials made this structure. NEP89 quenched the two films, and PET-MAD relaxed them, and then, with every mass set to 25 u, melted the middle of the stack at 5000 K, held it at 3200 K for 4.5 ps, cooled it to 1400 K in 9 ps and then to 100 K, and relaxed it. r²SCAN at 500 eV (PAW, Γ point, dipole correction) then relaxed it for up to 12 steps, towards 0.12 eV/Å. Atoms tagged 0 stayed where the potentials put them, and those tagged 2 moved as one body. The undoped stacks' and crystalline oxides' values were calculated beforehand in the DFT code, with the same PAW files. A threshold shift is the vacuum step of a blank, which is the same stack with a layer of HfO₂, less this stack's.", "check_against_measurements": "This method missed its check: for six elements, differences between mean shifts were 0.32 V off, where 0.25 was allowed and predicting no change gives 0.44. That supports a large change's direction, and not its size. The other quantities are unchecked. No measured shift was compared for Ga. No measured shift was compared for Pa.", "limits": "There is no silicon channel, gate metal or fixed charge, and the layer was put at the interface by hand. The potentials have no explicit long-range electrostatics. PET-MAD's energies favour large dipoles more than r²SCAN's do, so it probably exaggerates differences between layers. The slab's free faces can set its gap. The melt's height is fixed by an assumed volume for each oxide, which the added thickness mostly repeats.", "note": "This is one small glass. Its step scatters from glass to glass by 0.6 to 1.2 V, depending on the layer, so only the mean of many is a prediction. A state's shares are as the DFT code divides it among the atoms, and another division would give other shares.", "zero_of_the_shifts": "The blank only adds HfO₂ to HfO₂, which should shift nothing, yet its vacuum step lies 0.26 ± 0.05 V from that of the stack with no layer, for an unknown cause. So the zero of these shifts is unsure by about that much, and those from the blank were mostly more negative than the measured ones. This layer's mean shift is negative from the blank and positive from the stack with no layer, so the calculation doesn't show which way it moves a threshold.", "threshold_shift_of_all_cells_V": {"mean": -0.136, "standard_error": 0.065, "cells": 128, "mean_from_the_stack_with_no_layer": 0.129}, "r2SCAN": {"vacuum_step_hafnia_less_silica_eV": -1.137, "slab_gap_eV": 3.061, "highest_filled_state_shares": {"O": 0.95, "Si": 0.0, "Hf": 0.04, "Ga": 0.0, "Pa": 0.0}, "lowest_empty_state_shares": {"O": 0.1, "Si": 0.0, "Hf": 0.0, "Ga": 0.0, "Pa": 0.9}, "threshold_shift_V": -0.387, "largest_force_left_eV_per_angstrom": 0.095, "dopants": {"Ga": {"effective_coordination_number": 3.99, "oxygen_bond_angstrom": 1.857, "share_of_its_oxygens_on_Si": 0.5, "share_of_its_oxygens_on_Hf": 0.25}, "Pa": {"effective_coordination_number": 5.87, "oxygen_bond_angstrom": 2.206, "share_of_its_oxygens_on_Si": 0.29, "share_of_its_oxygens_on_Hf": 0.5}}, "Si_O_Si_bridges": 42, "oxygens_on_one_Si": 12, "O_O_bonds": 0}, "structure_from_the_learned_potentials": {"cell_angstrom": [10.5, 10.5, 29.0], "elements": "O Si Si O O O Si O O O O Si O Si Si O Si Si O O O Si Si O O O O O O O O O Si O O O Si Si O O O Si O O O O Si O Si O Si O O O O Si O O Si Si O O Si Si O O Si O Si O O O Hf O O Hf O O Hf O O O Hf Hf Hf O O Hf O O Hf O O Hf O O O Hf O O O O O O Hf Hf O O O O O O O O O O O Hf Hf O O O O O O Hf Hf O O Hf O O Hf Hf Hf O O O O Hf O Hf Hf Hf O O Ga O O O O O Pa Ga O O O O O Pa O O Pa O O Pa Pa O O Pa", "tags": "11011110011110101111101110110111100101000000001100000110011111001001000012212211222112212211122211111112211121121222122111212212221122222111122111111111111111111111111111", "positions_angstrom": [[1.717, 2.804, 9.672], [1.716, 8.157, 9.485], [0.545, 3.571, 8.871], [9.788, 7.645, 13.501], [10.227, 4.331, 10.002], [6.221, 4.898, 12.53], [1.284, 0.78, 13.344], [4.433, 6.752, 5.284], [5.133, 9.379, 5.78], [0.229, 8.678, 10.09], [4.83, 5.464, 9.494], [9.696, 5.625, 10.752], [8.622, 3.234, 14.595], [8.955, 9.348, 6.921], [7.692, 1.091, 11.16], [5.259, 4.156, 5.34], [0.343, 6.464, 13.2], [7.081, 8.419, 14.818], [7.268, 6.46, 20.016], [10.137, 0.924, 13.58], [8.956, 6.579, 9.674], [8.358, 6.497, 8.175], [4.29, 8.617, 11.325], [5.12, 7.193, 11.482], [1.815, 8.896, 18.052], [4.256, 7.725, 7.722], [0.42, 6.248, 11.594], [8.632, 5.155, 11.873], [6.817, 6.023, 8.098], [7.82, 2.625, 11.868], [10.454, 5.256, 14.215], [1.801, 6.866, 13.777], [5.181, 0.414, 9.543], [9.848, 2.943, 7.897], [9.446, 10.3, 8.135], [6.491, 1.236, 10.08], [4.066, 5.213, 5.718], [2.152, 1.37, 10.289], [5.896, 3.523, 7.751], [5.955, 1.586, 5.825], [10.474, 4.151, 5.608], [6.244, 3.152, 6.205], [1.408, 8.662, 7.958], [2.59, 8.597, 5.717], [10.284, 9.016, 5.995], [8.441, 7.936, 7.495], [5.752, 6.487, 12.824], [1.099, 0.43, 9.505], [6.064, 0.06, 6.439], [7.864, 3.404, 6.018], [1.165, 8.214, 6.425], [2.559, 4.74, 5.271], [1.379, 4.453, 7.774], [9.092, 0.47, 10.559], [1.852, 1.261, 11.877], [1.242, 4.994, 6.222], [0.971, 6.608, 6.254], [2.407, 6.655, 9.219], [7.377, 4.181, 11.609], [10.171, 10.178, 9.594], [3.723, 1.106, 9.876], [7.007, 4.186, 10.037], [9.262, 3.897, 6.682], [3.867, 6.323, 8.511], [5.25, 9.542, 10.401], [5.434, 0.229, 7.939], [4.122, 8.143, 6.124], [2.859, 8.712, 10.499], [6.134, 4.733, 8.812], [9.126, 5.378, 7.324], [7.634, 10.082, 6.282], [3.843, 5.244, 7.317], [3.77, 2.53, 18.473], [5.49, 7.83, 21.913], [5.488, 0.053, 21.719], [0.185, 7.664, 18.396], [8.989, 7.829, 21.911], [7.241, 5.343, 23.674], [1.935, 10.336, 19.594], [5.429, 1.112, 18.163], [8.992, 0.053, 21.72], [0.238, 2.903, 23.724], [8.989, 4.05, 23.301], [8.871, 5.031, 19.628], [7.22, 2.354, 18.359], [3.738, 5.344, 23.674], [8.987, 2.579, 21.911], [5.322, 0.553, 16.101], [3.738, 8.152, 23.726], [7.239, 2.902, 23.729], [9.057, 10.3, 19.586], [0.236, 9.17, 19.912], [7.261, 1.37, 16.402], [8.99, 9.3, 23.303], [0.24, 8.152, 23.725], [0.24, 0.094, 23.676], [1.87, 6.324, 18.012], [2.062, 5.094, 19.631], [3.792, 9.186, 19.63], [9.104, 1.305, 18.246], [3.698, 6.439, 19.997], [7.283, 9.144, 19.773], [0.219, 6.441, 20.05], [0.238, 5.344, 23.674], [1.99, 4.05, 23.3], [7.299, 7.737, 18.2], [0.131, 3.939, 19.686], [9.075, 8.904, 17.994], [7.239, 0.092, 23.676], [3.669, 1.193, 20.056], [0.469, 10.499, 16.181], [8.991, 5.303, 21.716], [6.801, 4.768, 15.702], [1.99, 0.052, 21.719], [5.49, 5.304, 21.718], [5.49, 2.579, 21.913], [7.216, 1.167, 20.044], [5.49, 4.05, 23.301], [7.239, 6.715, 22.2], [3.934, 2.21, 16.376], [2.107, 3.691, 18.121], [4.587, 6.283, 13.92], [1.99, 2.578, 21.911], [0.354, 1.23, 20.047], [3.739, 2.903, 23.727], [3.739, 1.463, 22.202], [5.499, 5.12, 19.568], [7.24, 8.151, 23.728], [1.988, 5.303, 21.718], [1.99, 9.299, 23.302], [7.22, 3.882, 19.876], [5.537, 3.63, 18.043], [0.238, 6.714, 22.2], [5.49, 9.3, 23.303], [0.238, 1.464, 22.201], [1.989, 7.83, 21.909], [3.739, 0.094, 23.677], [2.821, 4.17, 14.461], [5.718, 2.002, 14.473], [0.225, 2.597, 18.243], [0.202, 7.11, 16.266], [7.238, 1.464, 22.202], [3.739, 6.715, 22.2], [5.56, 10.226, 19.63], [3.098, 7.565, 15.815], [2.105, 1.52, 14.508], [2.225, 0.753, 16.156], [3.864, 5.149, 16.515], [0.215, 3.886, 16.453], [7.469, 7.506, 16.099], [5.856, 9.455, 14.996], [3.588, 10.075, 16.467], [4.824, 3.9, 15.177], [3.423, 7.783, 14.027], [8.936, 6.284, 18.021], [1.926, 1.238, 18.0], [8.326, 9.525, 14.705], [3.981, 9.022, 12.848], [3.812, 3.951, 19.93], [3.76, 7.917, 17.8], [1.446, 9.666, 13.588], [8.678, 3.744, 17.83], [10.467, 8.967, 15.006], [6.892, 7.436, 13.504], [5.564, 6.549, 18.092], [1.822, 5.377, 15.808], [8.048, 1.3, 14.273], [7.336, 0.282, 12.497], [5.724, 9.112, 17.775], [8.82, 4.909, 15.899]]}, "structure_after_r2SCAN": {"cell_angstrom": [10.5, 10.5, 29.0], "elements": "O Si Si O O O Si O O O O Si O Si Si O Si Si O O O Si Si O O O O O O O O O Si O O O Si Si O O O Si O O O O Si O Si O Si O O O O Si O O Si Si O O Si Si O O Si O Si O O O Hf O O Hf O O Hf O O O Hf Hf Hf O O Hf O O Hf O O Hf O O O Hf O O O O O O Hf Hf O O O O O O O O O O O Hf Hf O O O O O O Hf Hf O O Hf O O Hf Hf Hf O O O O Hf O Hf Hf Hf O O Ga O O O O O Pa Ga O O O O O Pa O O Pa O O Pa Pa O O Pa", "tags": "11011110011110101111101110110111100101000000001100000110011111001001000012212211222112212211122211111112211121121222122111212212221122222111122111111111111111111111111111", "positions_angstrom": [[1.728, 2.833, 9.669], [1.741, 8.181, 9.481], [0.545, 3.571, 8.871], [9.909, 7.82, 13.364], [10.222, 4.329, 10.003], [6.257, 4.988, 12.477], [1.365, 0.862, 13.315], [4.433, 6.752, 5.284], [5.133, 9.379, 5.78], [0.271, 8.73, 10.104], [4.826, 5.45, 9.494], [9.743, 5.658, 10.725], [8.794, 3.331, 14.655], [8.955, 9.348, 6.921], [7.736, 1.163, 11.119], [5.259, 4.156, 5.34], [0.434, 6.591, 13.122], [7.145, 8.545, 14.702], [7.392, 6.68, 19.892], [10.217, 0.967, 13.53], [8.991, 6.606, 9.657], [8.358, 6.497, 8.175], [4.34, 8.686, 11.264], [5.164, 7.259, 11.405], [1.952, 9.082, 18.008], [4.256, 7.725, 7.722], [0.485, 6.288, 11.531], [8.67, 5.23, 11.854], [6.817, 6.023, 8.098], [7.875, 2.704, 11.862], [10.49, 5.429, 14.165], [1.909, 6.947, 13.683], [5.222, 0.482, 9.526], [9.848, 2.943, 7.897], [9.446, 10.3, 8.135], [6.528, 1.324, 10.048], [4.066, 5.213, 5.718], [2.191, 1.4, 10.249], [5.896, 3.523, 7.751], [5.955, 1.586, 5.825], [10.474, 4.151, 5.608], [6.244, 3.152, 6.205], [1.408, 8.662, 7.958], [2.59, 8.597, 5.717], [10.284, 9.016, 5.995], [8.441, 7.936, 7.495], [5.812, 6.594, 12.751], [1.136, 0.465, 9.457], [6.064, 0.06, 6.439], [7.864, 3.404, 6.018], [1.165, 8.214, 6.425], [2.559, 4.74, 5.271], [1.379, 4.453, 7.774], [9.138, 0.554, 10.523], [1.916, 1.285, 11.837], [1.242, 4.994, 6.222], [0.971, 6.608, 6.254], [2.418, 6.669, 9.234], [7.423, 4.256, 11.576], [10.206, 10.216, 9.578], [3.763, 1.165, 9.841], [7.05, 4.209, 10.015], [9.262, 3.897, 6.682], [3.867, 6.323, 8.511], [5.316, 9.613, 10.376], [5.434, 0.229, 7.939], [4.122, 8.143, 6.124], [2.912, 8.767, 10.445], [6.134, 4.733, 8.812], [9.126, 5.378, 7.324], [7.634, 10.082, 6.282], [3.843, 5.244, 7.317], [3.891, 2.745, 18.34], [5.606, 8.068, 21.786], [5.605, 0.291, 21.592], [0.307, 7.886, 18.281], [9.106, 8.068, 21.784], [7.358, 5.582, 23.547], [2.053, 10.559, 19.491], [5.535, 1.31, 18.06], [9.108, 0.291, 21.593], [0.355, 3.141, 23.597], [9.106, 4.289, 23.174], [8.972, 5.237, 19.516], [7.33, 2.538, 18.225], [3.855, 5.582, 23.547], [9.104, 2.817, 21.784], [5.416, 0.67, 16.026], [3.855, 8.39, 23.599], [7.355, 3.14, 23.602], [9.166, 10.514, 19.467], [0.335, 9.4, 19.794], [7.374, 1.402, 16.313], [9.107, 9.538, 23.176], [0.356, 8.39, 23.599], [0.357, 0.333, 23.55], [2.005, 6.537, 17.898], [2.168, 5.301, 19.512], [3.916, 9.426, 19.522], [9.227, 1.526, 18.137], [3.806, 6.688, 19.835], [7.405, 9.352, 19.668], [0.339, 6.669, 19.918], [0.355, 5.583, 23.547], [2.106, 4.288, 23.174], [7.416, 7.942, 18.097], [0.242, 4.166, 19.569], [9.177, 9.1, 17.881], [7.356, 0.331, 23.549], [3.768, 1.438, 19.929], [0.56, 10.572, 16.128], [9.108, 5.542, 21.59], [6.874, 4.903, 15.537], [2.107, 0.291, 21.592], [5.606, 5.542, 21.591], [5.606, 2.817, 21.787], [7.33, 1.382, 19.913], [5.606, 4.289, 23.174], [7.355, 6.953, 22.074], [4.084, 2.357, 16.249], [2.216, 3.901, 17.994], [4.672, 6.413, 13.872], [2.106, 2.816, 21.784], [0.482, 1.468, 19.919], [3.856, 3.141, 23.6], [3.856, 1.702, 22.075], [5.626, 5.311, 19.443], [7.356, 8.39, 23.601], [2.105, 5.542, 21.591], [2.106, 9.538, 23.175], [7.334, 4.086, 19.767], [5.664, 3.817, 17.928], [0.355, 6.952, 22.073], [5.607, 9.538, 23.176], [0.354, 1.702, 22.074], [2.106, 8.068, 21.783], [3.856, 0.332, 23.55], [2.925, 4.308, 14.42], [5.875, 2.104, 14.395], [0.338, 2.824, 18.136], [0.298, 7.308, 16.155], [7.355, 1.702, 22.076], [3.855, 6.953, 22.073], [5.687, 10.439, 19.527], [3.17, 7.692, 15.766], [2.173, 1.658, 14.454], [2.296, 0.847, 16.078], [3.979, 5.261, 16.42], [0.314, 4.24, 16.427], [7.627, 7.62, 15.955], [5.879, 9.508, 14.931], [3.686, 10.207, 16.429], [4.918, 4.048, 15.044], [3.488, 7.928, 13.984], [9.038, 6.482, 17.9], [2.027, 1.444, 17.867], [8.358, 9.68, 14.603], [4.058, 9.123, 12.778], [3.926, 4.182, 19.792], [3.878, 8.098, 17.76], [1.578, 9.759, 13.632], [8.758, 3.954, 17.697], [10.47, 9.12, 14.909], [6.973, 7.552, 13.386], [5.685, 6.747, 17.981], [1.957, 5.572, 15.76], [8.107, 1.478, 14.2], [7.382, 0.384, 12.467], [5.831, 9.297, 17.684], [8.895, 5.159, 15.816]]}, "run_times": ["melt and quench of 2 cells with the learned potential PET-MAD, 64 runs (170 atoms): 2,707 to 6,638 s each on 4 vCPUs (AMD EPYC, Intel Xeon).", "r²SCAN relaxation, 128 runs (170 atoms): 291 to 1,567 s each on 16 vCPUs (AMD EPYC, Intel Xeon).", "HSE06 single point, 4 runs (170 atoms): 476 to 1,054 s each on 16 vCPUs (AMD EPYC, Intel Xeon)."]}